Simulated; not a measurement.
{"material": "amorphous SiO₂/largely crystalline HfO₂ with an oxide layer of 50% Ga and 50% Ti", "family": "dipole layers between amorphous silica and largely crystalline hafnia", "design": {"dopant": "Ga", "codopant": "Ti", "share": 50}, "added_cations_1e14_per_cm2": {"Ga": 3.63, "Ti": 3.63}, "method": "Learned potentials made this structure. NEP89 quenched the two films, and PET-MAD relaxed them, and then, with every mass set to 25 u, melted the middle of the stack at 5000 K, held it at 3200 K for 4.5 ps, cooled it to 1400 K in 9 ps and then to 100 K, and relaxed it. r²SCAN at 500 eV (PAW, Γ point, dipole correction) then relaxed it for up to 12 steps, towards 0.12 eV/Å. Atoms tagged 0 stayed where the potentials put them, and those tagged 2 moved as one body. The undoped stacks' and crystalline oxides' values were calculated beforehand in the DFT code, with the same PAW files. A threshold shift is the vacuum step of a blank, which is the same stack with a layer of HfO₂, less this stack's.", "check_against_measurements": "This method missed its check: for six elements, differences between mean shifts were 0.32 V off, where 0.25 was allowed and predicting no change gives 0.44. That supports a large change's direction, and not its size. The other quantities are unchecked. No measured shift was compared for Ga. Measured with Ti alone, in other stacks: about +0.25 V for 1 nm of its oxide (Maeng et al., Applied Physics Letters 96, 082905, 2010).", "limits": "There is no silicon channel, gate metal or fixed charge, and the layer was put at the interface by hand. The potentials have no explicit long-range electrostatics. PET-MAD's energies favour large dipoles more than r²SCAN's do, so it probably exaggerates differences between layers. The slab's free faces can set its gap. The melt's height is fixed by an assumed volume for each oxide, which the added thickness mostly repeats.", "note": "This is one small glass. Its step scatters from glass to glass by 0.6 to 1.2 V, depending on the layer, so only the mean of many is a prediction. A state's shares are as the DFT code divides it among the atoms, and another division would give other shares.", "zero_of_the_shifts": "The blank only adds HfO₂ to HfO₂, which should shift nothing, yet its vacuum step lies 0.26 ± 0.05 V from that of the stack with no layer, for an unknown cause. So the zero of these shifts is unsure by about that much, and those from the blank were mostly more negative than the measured ones.", "threshold_shift_of_all_cells_V": {"mean": 0.102, "standard_error": 0.063, "cells": 127, "mean_from_the_stack_with_no_layer": 0.364}, "r2SCAN": {"vacuum_step_hafnia_less_silica_eV": -2.585, "slab_gap_eV": 3.36, "highest_filled_state_shares": {"Si": 0.03, "O": 0.96, "Hf": 0.0, "Ga": 0.01, "Ti": 0.0}, "lowest_empty_state_shares": {"Si": 0.0, "O": 0.18, "Hf": 0.02, "Ga": 0.02, "Ti": 0.78}, "threshold_shift_V": 0.653, "largest_force_left_eV_per_angstrom": 0.403, "dopants": {"Ga": {"effective_coordination_number": 4.15, "oxygen_bond_angstrom": 1.853, "share_of_its_oxygens_on_Si": 0.19, "share_of_its_oxygens_on_Hf": 0.5}, "Ti": {"effective_coordination_number": 4.07, "oxygen_bond_angstrom": 1.85, "share_of_its_oxygens_on_Si": 0.0, "share_of_its_oxygens_on_Hf": 0.62}}, "Si_O_Si_bridges": 46, "oxygens_on_one_Si": 4, "O_O_bonds": 0}, "structure_from_the_learned_potentials": {"cell_angstrom": [10.5, 10.5, 29.0], "elements": "Si O O O O Si Si O O O Si O Si O O Si Si O Si Si O O O O O O O Si O O Si O O O O O O O Si O Si Si O O Si O Si O O O O Si O O O O Si O O O Si O O Si O O Si O O Si Si Si O Hf Hf O O O O O O O O Hf O Hf O O O O O Hf O Hf O Hf O O O O O Hf Hf O O Hf Hf O O O O O Hf Hf O O O O Hf Hf O O O O Hf Hf O O O O Hf Hf O O Hf Hf O Hf Hf O O O Hf O Ga O Ti Ga O O Ti O O O O O Ti O Ga O Ga O O O O Ti", "tags": "0000010110110111001010101011001011000011011001010110110111100001101001002212221211111122212121211221211122121112221111221221121112222221122122111111111111111111111111", "positions_angstrom": [[2.89, 8.423, 5.886], [7.888, 6.806, 6.234], [8.286, 2.009, 7.213], [9.665, 8.575, 5.738], [4.387, 8.602, 5.311], [9.172, 2.302, 12.385], [6.776, 9.222, 8.768], [4.143, 3.295, 9.899], [8.337, 6.245, 13.237], [8.072, 8.752, 7.904], [10.222, 8.728, 11.393], [0.108, 5.341, 10.714], [1.938, 3.24, 6.953], [7.358, 10.482, 9.654], [9.035, 8.696, 12.474], [9.369, 6.107, 9.948], [1.843, 8.073, 8.427], [3.144, 2.26, 6.474], [7.933, 7.825, 13.324], [1.388, 6.0, 6.428], [6.269, 2.114, 10.608], [4.971, 0.527, 5.721], [1.142, 8.404, 12.172], [1.742, 9.541, 5.529], [8.021, 5.722, 10.72], [8.966, 5.626, 8.423], [9.815, 7.674, 10.185], [7.686, 5.151, 12.198], [0.643, 9.047, 7.886], [0.4, 2.81, 6.649], [0.375, 1.141, 10.206], [2.182, 4.626, 6.19], [3.998, 8.334, 11.81], [10.123, 2.188, 13.682], [7.006, 9.18, 5.476], [5.868, 2.868, 6.165], [1.496, 6.551, 7.96], [10.315, 5.756, 6.131], [2.503, 7.821, 11.503], [6.051, 8.31, 9.945], [8.16, 8.385, 6.31], [6.921, 0.724, 11.059], [8.441, 3.74, 12.475], [10.125, 0.452, 6.258], [8.85, 5.644, 6.799], [10.145, 2.279, 11.083], [0.329, 9.528, 6.348], [2.264, 8.107, 9.94], [4.987, 1.571, 8.225], [2.07, 3.765, 11.257], [2.425, 6.238, 11.923], [9.874, 1.693, 7.23], [1.991, 1.455, 10.164], [5.792, 10.263, 11.72], [2.157, 7.042, 5.451], [6.481, 7.926, 12.576], [5.57, 8.667, 11.484], [0.921, 4.881, 13.384], [10.484, 10.181, 10.748], [5.635, 9.435, 7.641], [4.702, 1.822, 6.632], [6.578, 3.609, 8.527], [3.113, 8.473, 7.503], [1.279, 5.039, 11.777], [10.481, 8.746, 18.024], [1.97, 3.516, 8.538], [2.566, 2.977, 9.948], [10.328, 1.296, 8.715], [8.047, 4.34, 6.335], [5.508, 2.671, 9.323], [7.188, 3.207, 7.057], [5.518, 9.542, 6.028], [3.434, 2.129, 21.861], [10.433, 0.659, 23.254], [8.851, 7.399, 18.218], [6.929, 2.129, 21.866], [5.179, 4.616, 23.631], [5.184, 7.057, 23.682], [5.122, 8.697, 19.689], [5.185, 9.866, 23.628], [3.208, 3.475, 18.066], [8.881, 6.218, 16.585], [6.908, 1.22, 18.031], [5.107, 2.128, 18.282], [7.531, 9.075, 17.74], [10.341, 4.767, 19.618], [10.43, 4.657, 21.674], [10.428, 7.38, 21.869], [10.439, 9.908, 21.67], [8.633, 3.466, 19.989], [1.686, 9.863, 23.625], [8.704, 2.25, 18.286], [3.431, 4.657, 21.676], [3.393, 10.102, 19.481], [10.432, 2.131, 21.868], [6.919, 4.997, 19.558], [1.708, 8.77, 20.046], [3.432, 7.378, 21.872], [8.68, 4.616, 23.63], [0.307, 6.345, 18.567], [6.936, 7.376, 21.863], [1.561, 2.096, 18.074], [4.894, 7.211, 18.235], [1.679, 3.767, 20.063], [1.686, 1.805, 23.678], [3.434, 0.659, 23.253], [3.49, 4.762, 19.62], [8.678, 7.061, 23.689], [6.439, 0.355, 15.404], [2.995, 8.746, 17.68], [10.28, 0.986, 17.888], [3.438, 9.903, 21.671], [6.932, 5.91, 23.258], [8.68, 3.246, 22.156], [5.2, 3.438, 19.886], [6.804, 6.505, 18.087], [2.958, 6.519, 18.926], [8.658, 8.75, 20.009], [6.931, 0.661, 23.257], [8.681, 8.496, 22.154], [8.657, 0.802, 19.784], [1.679, 4.613, 23.63], [8.686, 9.869, 23.622], [5.171, 5.95, 19.883], [0.302, 3.429, 15.086], [1.681, 8.494, 22.154], [5.165, 0.682, 19.767], [4.383, 5.533, 17.028], [10.475, 3.457, 18.153], [5.18, 1.809, 23.684], [5.181, 3.248, 22.156], [5.185, 8.494, 22.155], [1.676, 7.055, 23.684], [6.932, 9.906, 21.673], [10.427, 5.909, 23.26], [6.997, 10.137, 19.464], [1.632, 0.764, 19.673], [1.682, 3.247, 22.154], [3.429, 5.908, 23.261], [8.652, 6.007, 19.751], [8.68, 1.809, 23.683], [6.933, 4.654, 21.675], [10.372, 10.128, 19.499], [7.131, 3.809, 17.886], [1.546, 7.693, 18.51], [3.699, 10.376, 14.99], [3.514, 4.23, 16.257], [2.329, 5.859, 14.31], [6.1, 4.966, 12.273], [6.607, 4.763, 15.066], [7.786, 4.803, 16.34], [7.874, 8.338, 14.823], [1.558, 2.309, 16.067], [5.205, 8.295, 16.351], [9.035, 3.433, 16.022], [1.745, 4.902, 15.848], [5.003, 1.267, 14.949], [2.678, 7.57, 14.8], [5.464, 4.152, 13.736], [4.752, 2.64, 16.236], [6.861, 9.201, 16.013], [8.097, 1.092, 12.112], [3.455, 0.952, 17.953], [5.282, 2.333, 13.571], [3.798, 4.68, 14.372], [3.51, 8.811, 15.806]]}, "structure_after_r2SCAN": {"cell_angstrom": [10.5, 10.5, 29.0], "elements": "Si O O O O Si Si O O O Si O Si O O Si Si O Si Si O O O O O O O Si O O Si O O O O O O O Si O Si Si O O Si O Si O O O O Si O O O O Si O O O Si O O Si O O Si O O Si Si Si O Hf Hf O O O O O O O O Hf O Hf O O O O O Hf O Hf O Hf O O O O O Hf Hf O O Hf Hf O O O O O Hf Hf O O O O Hf Hf O O O O Hf Hf O O O O Hf Hf O O Hf Hf O Hf Hf O O O Hf O Ga O Ti Ga O O Ti O O O O O Ti O Ga O Ga O O O O Ti", "tags": "0000010110110111001010101011001011000011011001010110110111100001101001002212221211111122212121211221211122121112221111221221121112222221122122111111111111111111111111", "positions_angstrom": [[2.89, 8.423, 5.886], [7.888, 6.806, 6.234], [8.286, 2.009, 7.213], [9.665, 8.575, 5.738], [4.387, 8.602, 5.311], [9.088, 2.269, 12.359], [6.776, 9.222, 8.768], [4.135, 3.27, 9.906], [8.173, 6.027, 13.202], [8.072, 8.752, 7.904], [10.244, 8.645, 11.404], [0.04, 5.202, 10.529], [1.938, 3.24, 6.953], [7.346, 10.466, 9.66], [9.059, 8.506, 12.496], [9.328, 6.092, 9.925], [1.843, 8.073, 8.427], [3.144, 2.26, 6.474], [7.918, 7.627, 13.276], [1.388, 6.0, 6.428], [6.246, 2.073, 10.603], [4.971, 0.527, 5.721], [1.161, 8.31, 12.178], [1.742, 9.541, 5.529], [7.94, 5.814, 10.684], [8.966, 5.626, 8.423], [9.856, 7.622, 10.179], [7.532, 5.055, 12.052], [0.643, 9.047, 7.886], [0.4, 2.81, 6.649], [0.384, 1.064, 10.202], [2.182, 4.626, 6.19], [4.004, 8.252, 11.805], [9.8, 2.352, 13.803], [7.006, 9.18, 5.476], [5.868, 2.868, 6.165], [1.496, 6.551, 7.96], [10.315, 5.756, 6.131], [2.508, 7.766, 11.433], [6.062, 8.281, 9.93], [8.16, 8.385, 6.31], [6.886, 0.681, 11.06], [8.278, 3.637, 12.148], [10.125, 0.452, 6.258], [8.85, 5.644, 6.799], [10.206, 2.136, 11.197], [0.329, 9.528, 6.348], [2.268, 8.248, 9.923], [4.987, 1.571, 8.225], [2.022, 3.678, 11.229], [2.425, 6.156, 11.573], [9.874, 1.693, 7.23], [2.0, 1.384, 10.115], [5.768, 10.199, 11.72], [2.157, 7.042, 5.451], [6.47, 7.865, 12.565], [5.563, 8.603, 11.459], [0.714, 5.002, 13.125], [10.483, 10.1, 10.754], [5.635, 9.435, 7.641], [4.702, 1.822, 6.632], [6.578, 3.609, 8.527], [3.113, 8.473, 7.503], [1.23, 5.014, 11.587], [10.126, 8.166, 17.672], [1.97, 3.516, 8.538], [2.558, 2.92, 9.926], [10.328, 1.296, 8.715], [8.047, 4.34, 6.335], [5.505, 2.666, 9.321], [7.188, 3.207, 7.057], [5.518, 9.542, 6.028], [3.055, 1.494, 21.546], [10.054, 0.024, 22.939], [8.533, 6.767, 17.867], [6.55, 1.493, 21.55], [4.799, 3.981, 23.315], [4.805, 6.422, 23.366], [4.783, 8.093, 19.377], [4.806, 9.23, 23.312], [2.945, 2.932, 17.808], [8.746, 5.326, 16.392], [6.539, 0.539, 17.701], [4.784, 1.582, 17.988], [7.157, 8.424, 17.501], [9.954, 4.178, 19.296], [10.051, 4.021, 21.358], [10.049, 6.745, 21.553], [10.059, 9.272, 21.354], [8.287, 2.849, 19.608], [1.307, 9.228, 23.309], [8.275, 1.619, 17.914], [3.052, 4.022, 21.36], [3.047, 9.533, 19.185], [10.052, 1.496, 21.552], [6.519, 4.378, 19.275], [1.335, 8.171, 19.739], [3.052, 6.742, 21.556], [8.3, 3.981, 23.314], [-0.027, 5.818, 18.408], [6.556, 6.741, 21.547], [1.28, 1.58, 17.89], [4.562, 6.64, 17.85], [1.302, 3.126, 19.707], [1.306, 1.169, 23.362], [3.055, 0.023, 22.937], [3.142, 4.219, 19.326], [8.298, 6.425, 23.373], [6.158, -0.077, 15.055], [2.681, 8.237, 17.422], [9.971, 0.491, 17.658], [3.058, 9.267, 21.355], [6.553, 5.275, 22.942], [8.301, 2.611, 21.841], [4.785, 2.852, 19.675], [6.502, 5.763, 17.6], [2.637, 5.967, 18.552], [8.324, 8.09, 19.699], [6.551, 0.026, 22.941], [8.302, 7.861, 21.838], [8.283, 0.147, 19.479], [1.3, 3.977, 23.314], [8.306, 9.234, 23.306], [4.835, 5.403, 19.524], [-0.166, 3.244, 15.471], [1.302, 7.858, 21.838], [4.811, 0.113, 19.467], [4.084, 4.958, 16.715], [10.219, 3.02, 17.695], [4.8, 1.174, 23.368], [4.801, 2.613, 21.84], [4.805, 7.859, 21.839], [1.296, 6.42, 23.368], [6.553, 9.271, 21.357], [10.048, 5.273, 22.944], [6.622, 9.503, 19.183], [1.287, 0.169, 19.423], [1.303, 2.611, 21.838], [3.049, 5.273, 22.945], [8.257, 5.391, 19.405], [8.3, 1.174, 23.368], [6.553, 4.019, 21.359], [10.01, 9.533, 19.188], [6.434, 3.13, 17.694], [1.218, 7.141, 18.182], [3.418, 10.02, 14.654], [3.161, 3.664, 15.943], [2.071, 5.526, 14.2], [5.935, 4.854, 12.107], [6.292, 4.294, 14.813], [7.235, 4.244, 16.237], [7.862, 8.015, 14.831], [1.296, 2.013, 15.889], [4.917, 7.902, 16.098], [8.339, 2.675, 16.112], [1.444, 4.593, 15.729], [4.747, 0.861, 14.538], [2.498, 7.219, 14.63], [5.178, 3.854, 13.381], [4.394, 2.081, 15.926], [6.574, 8.817, 15.771], [8.059, 1.01, 12.124], [3.087, 0.408, 17.665], [5.023, 2.044, 13.248], [3.491, 4.263, 14.135], [3.238, 8.509, 15.57]]}, "run_times": ["melt and quench of 2 cells with the learned potential PET-MAD, 64 runs (166 atoms): 3,446 to 5,649 s each on 4 vCPUs (AMD EPYC).", "r²SCAN relaxation, 128 runs (166 atoms): 92 to 744 s each on 16 vCPUs (AMD EPYC, Intel Xeon).", "HSE06 single point, 4 runs (166 atoms): 446 to 1,304 s each on 16 vCPUs (AMD EPYC, Intel Xeon)."]}